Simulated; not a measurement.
{"formula": "Cs3Ag2PuBr9", "space_group": "P-3m1", "property": "relaxed structure and formation energy", "method": {"name": "r²SCAN+rVV10", "program": "dft", "known_error": "On compounds of Pa to Cm in our tests, with or without rVV10, it missed over 50 measured formation enthalpies by 0.07 to 0.08 eV per atom and 147 volumes by 2.2% on average."}, "notes": ["A learned potential took the relaxation's first steps, and DFT finished it. No distortion of lower symmetry was looked for, except any that an order of spins or orbitals brings, so the crystal may be unstable against one.", "The values with spin–orbit coupling rest on a further run, with no atom moved and the spins started along c. All the others leave it out. With Pa to Cm we haven't tested the coupling's effect on the formation energy against measurement, and it can differ much between functionals and between programs.", "The hull is built from a list of measured and predicted phases of these elements, in the same method. Most of those were relaxed by a learned potential and then loosely by DFT, which in a few left the potential's cell as it was.", "In our tests the cohesive energies of 22 transition metals missed by 0.4 eV per atom on average, and a compound carries its elements' errors in proportion.", "In our tests the cohesive energies of Th to Cm missed by up to 1 eV per atom.", "The density takes Pu's mass number as 244.", "A label such as Cs1 counts that element's sites, in the structure's order.", "The formation energy is relative to bcc Cs, fcc Ag, distorted δ-Pu (not its usual form, antiferromagnetic in r²SCAN+rVV10, unlike the real metal) and solid Br₂.", "Our list of phases has no other structure of this formula, so none was compared.", "A partly filled 5f shell has several states in r²SCAN, and a calculation can end in one that is up to 0.1 eV per atom above the lowest, with another gap and another ranking of the magnetic orders.", "The moments on plutonium are the spins alone, without the orbital moment, which opposes the spin and is usually as large or larger. The real moments on plutonium, and their order, may be quite different, or they may vanish. With five 5f electrons plutonium's real moment is about 1 μB at most, and with six it is zero, so a larger spin here doesn't mean a larger real moment.", "Plutonium has no stable isotope, so this crystal is radioactive.", "Its band edges weren't searched for again with spin–orbit coupling, so its gap with that may be too wide. Its two gaps alone don't show whether spin–orbit coupling has inverted the bands.", "Without a U, r²SCAN+rVV10 can turn an insulating oxide or halide with moments into a metal.", "r²SCAN+rVV10 can give a metal moments that are too large, or that the real one lacks, and can choose the wrong order."], "caution": "Some of these results are doubtful; see the notes after them.", "values": {"formation_energy_eV_per_atom": -1.52, "energy_above_hull_meV_per_atom": 15, "cohesive_energy_eV_per_atom": 3.23, "band_gap_eV": 0.0, "states_at_fermi_level_per_eV_per_atom": 0.31, "unenhanced_sommerfeld_coefficient_mJ_per_K2_per_mol_of_atoms": 0.74, "density_g_per_cm3": 5.08, "volume_Å3_per_atom": 34.36, "magnetic_order": "antiferromagnetic", "kind_of_order_is_decided_in_this_method": true, "net_moment_μB_per_formula_unit": 0.0, "formation_energy_with_spin_orbit_eV_per_atom": -1.518, "band_gap_with_spin_orbit_eV": 0.09, "dimensions_of_bonding": 3, "is_polar": false, "nearest_neighbours_Å": {"Ag–Br": 2.69, "Pu–Br": 2.78, "Cs–Br": 3.73}, "neighbours": {"Cs1": "12 Br (6 at 3.93 and 6 at 3.97 Å) [CsBr₁₂ cuboctahedron]", "Cs2": "12 Br (3 at 3.73, 6 at 3.94 and 3 at 4.11 Å) [CsBr₁₂ cuboctahedron]", "Ag": "6 Br (3 at 2.69 and 3 at 2.87 Å) [AgBr₆ octahedron, angles 85 to 94°]", "Pu": "6 Br at 2.78 Å [PuBr₆ octahedron]", "Br1": "2 Ag at 2.69 Å (180° apart) and 4 Cs (2 at 3.73 and 2 at 3.93 Å)", "Br2": "1 Pu at 2.78 Å, 1 Ag at 2.87 Å and 4 Cs (2 at 3.94, 1 at 3.97 and 1 at 4.11 Å)"}, "lowest_mixture_of_other_formulas": [{"formula": "Cs2PuBr6", "space_group": "Fm-3m", "share_of_atoms": 0.6, "formation_energy_eV_per_atom": -1.905, "structure_is_by_analogy": true}, {"formula": "CsAgBr2", "space_group": "Cmcm", "share_of_atoms": 0.267, "formation_energy_eV_per_atom": -1.254, "structure_is_from": "the Materials Project"}, {"formula": "AgBr", "space_group": "Fm-3m", "share_of_atoms": 0.133, "formation_energy_eV_per_atom": -0.436, "structure_is_from": "the Materials Project"}], "energy_above_that_mixture_meV_per_atom": 15}, "structure": {"cell": {"a": 7.857, "c": 9.641}, "sites": [["Cs", "1a", 0, 0, 0], ["Cs", "2d", "1/3", "2/3", 0.3066], ["Ag", "2d", "1/3", "2/3", 0.8491], ["Pu", "1b", 0, 0, 0.5], ["Br", "3e", 0.5, 0, 0], ["Br", "6i", 0.1685, 0.8315, 0.6634]], "relaxed_in": "r²SCAN+rVV10", "before_relaxation": {"source": "a calculated one from the Alexandria database", "space_group": "P-3m1", "cell": {"a": 8.029, "c": 9.875}, "sites": [["Cs", "1a", 0, 0, 0], ["Cs", "2d", "1/3", "2/3", 0.2995], ["Ag", "2d", "1/3", "2/3", 0.8513], ["Pu", "1b", 0, 0, 0.5], ["Br", "3e", 0.5, 0, 0], ["Br", "6i", 0.165, 0.835, 0.6624]]}}, "notes_on_the_results": {"notes": ["The states at the Fermi level are averaged over about 0.1 eV. Its bands overlap so little that this average may be what gives it most of them, so they and the Sommerfeld coefficient are only rough.", "Through its 6 Br, Ag shares corners with 3 Ag (Ag–Br–Ag 180°) and 3 Pu. Through its 6 Br, Pu shares corners with 6 Ag. That count leaves out Cs.", "In its magnetic order, a distortion strains the crystal by up to 0.7% and shifts atoms by up to 0.02 Å, which is averaged out in the structure that is given.", "Any gap is under 0.05 eV, as the valence and conduction bands touch or nearly do. They are at most 0.01 eV apart. r²SCAN puts the filled 5f levels of plutonium too high and the empty ones too low, which can close a gap."]}, "run_times": {"relaxation_and_ground_state": ["The learned potential PET-OMat, first guess at the structure, which DFT may not use (15 atoms): 8 s on 4 vCPUs (AMD EPYC).", "r²SCAN+rVV10 single point, 3 runs (15 atoms, spin-polarised): from 2.2 min (36 k-points, light settings) to 2.9 min (18 k-points) on 4 vCPUs (Intel Xeon), summing to 7.7 min.", "r²SCAN+rVV10 single point, 11 runs (spin-polarised): from 36 s (15 atoms, 36 k-points, light settings) to 4.8 min (30 atoms, 108 k-points) on 16 vCPUs, summing to 20 min.", "r²SCAN+rVV10 relaxation, 4 runs (spin-polarised): from 5.4 min (15 atoms, 180 k-points, 2 steps) to 14 min (15 atoms, 72 k-points, 13 steps) on 16 vCPUs (Intel Xeon), summing to 38 min.", "r²SCAN+rVV10 single point with band energies (30 atoms, 108 k-points, bands at 90 k-points, spin-polarised): 7.0 min on 16 vCPUs (Intel Xeon).", "r²SCAN+rVV10 single point with density of states (30 atoms, 30 k-points, 240-point k-mesh for the density of states, spin-polarised): 4.7 min on 16 vCPUs (Intel Xeon).", "r²SCAN+rVV10+SOC single point with density of states (30 atoms, 30 k-points, 240-point k-mesh for the density of states): 24 min on 16 vCPUs (AMD EPYC).", "r²SCAN+rVV10+SOC single point with band energies (30 atoms, 30 k-points, bands at 9 k-points): 14 min on 16 vCPUs (AMD EPYC).", "Together these used 29 vCPU-hours."]}}